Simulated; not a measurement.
{"formula": "La6PdGe2", "space_group": "P-62m", "property": "plasma frequency and Fermi velocity", "method": {"name": "r²SCAN", "program": "The DFT code and BoltzTraP2 26.3.1", "known_error": "In our tests on 28 metals, its plasma frequencies missed the measured ones by 13% in the median and were mostly too high, most of all in the magnets Fe and FeSn, at 1.7 and 2.6 times the measured."}, "notes": ["BoltzTraP2 interpolated the bands from 450 irreducible k-points. The sums over the Fermi surface are at 300 K, without spin–orbit coupling. The plasma frequency is Drude's, unscreened. All electrons are taken to have one mean free path λ, which isn't calculated. Correlations that make electrons heavier are left out.", "These are the figures of the magnetic order that is given, and can change much with that order."], "caution": "The crystal's structure or ground state is in some doubt; see the notes after the results.", "structure": {"cell": {"a": 8.243, "c": 4.49}, "sites": [["La", "3f", 0.4313, 0, 0], ["La", "3g", 0.7521, 0, 0.5], ["Pd", "1a", 0, 0, 0], ["Ge", "2d", "1/3", "2/3", 0.5]], "relaxed_in": "r²SCAN", "starting_structure": "a calculated one from the Alexandria database"}, "values": {"plasma_frequency_eV": 1.87, "rms_fermi_velocity_1e5_m_per_s": 2.08, "resistivity_times_mean_free_path_1e-16_ohm_m2": 32.1, "lowest_plasma_frequency_eV": 1.78, "highest_plasma_frequency_eV": 2.05, "resistivity_times_mean_free_path_along_best_axis_1e-16_ohm_m2": 26.8, "resistivity_times_mean_free_path_along_worst_axis_1e-16_ohm_m2": 35.7, "spin_polarisation_of_current_percent": 54}, "ground_state": {"method": "r²SCAN", "program": "dft", "energy_above_hull_meV_per_atom": 47, "magnetic_order": "ferromagnetic", "kind_of_order_is_decided_in_this_method": false}, "notes_on_the_results": {"notes": ["The plasma frequency is 1.78 eV in the ab plane and 2.05 along c, with a root mean square of 1.87.", "The resistivity times λ is 35.7 × 10⁻¹⁶ Ω m² in the ab plane and 26.8 along c, with a harmonic mean of 32.1.", "The mean plasma frequency is 1.65 eV for the majority spin and 0.89 eV for the minority spin, which add in squares. In these sums the two spins have 0.70 and 0.21 states per eV and atom, with root-mean-square velocities of 2.08 and 2.09 × 10⁵ m/s. With one relaxation time, the current's spin polarisation is 54%, in favour of the majority spin.", "The remaining notes are on the crystal's structure and ground state.", "The magnetic order is undecided, since the lowest states are too close to rank with confidence. DFT often gives a metal weak moments that the real one lacks, so this one's may not be real."]}, "run_times": {"this_property": ["r²SCAN single point with band energies, 7 runs (9 atoms, 396 k-points, spin-polarised): from 39 s (bands at 42 k-points) to 94 s (bands at 450 k-points) on 16 vCPUs (AMD EPYC), summing to 7.4 min.", "BoltzTraP2, band interpolation and Boltzmann transport, 4 runs (9 atoms, 15 bands): from 4 s (42 irreducible k-points) to 7 s (450 irreducible k-points) on 4 vCPUs (AMD EPYC), summing to 20 s.", "Together these used 2.0 vCPU-hours."]}}